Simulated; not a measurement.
{"formula": "CmPd3", "space_group": "Pm-3m", "property": "relaxed structure and formation energy", "method": {"name": "r²SCAN", "program": "dft", "known_error": "On compounds of Pa to Cm in our tests, with or without rVV10, it missed over 50 measured formation enthalpies by 0.07 to 0.08 eV per atom and 147 volumes by 2.2% on average."}, "notes": ["DFT took every step of the relaxation. No distortion of lower symmetry was looked for, except any that an order of spins or orbitals brings, so the crystal may be unstable against one.", "The values with spin–orbit coupling rest on a further run, with no atom moved and the spins started along c. All the others leave it out. With Pa to Cm we haven't tested the coupling's effect on the formation energy, which can differ much between functionals.", "The hull is built from a list of measured and predicted phases of these elements, in the same method. Most of those were relaxed by a learned potential and then loosely by DFT, which in a few left the potential's cell as it was.", "In our tests the cohesive energies of 22 transition metals missed by 0.4 eV per atom on average, and a compound carries its elements' errors in proportion.", "In our tests the cohesive energies of Th to Cm missed by up to 1 eV per atom.", "The density takes Cm's mass number as 247.", "The states at the Fermi level are averaged over about 0.1 eV.", "Nearly all the compounds of Cm from which the hull is built are copies of like elements' compounds, so a missing competing phase is likelier than usual.", "Curium has no stable isotope, so this crystal is radioactive.", "r²SCAN can choose the wrong magnetic order in a metal."], "structure": {"cell": {"a": 4.139}, "sites": [["Cm", "1a", 0, 0, 0], ["Pd", "3c", 0, 0.5, 0.5]], "relaxed_in": "r²SCAN", "before_relaxation": {"source": "a measured one from the Crystallography Open Database", "space_group": "Pm-3m", "cell": {"a": 4.147}, "sites": [["Cm", "1a", 0, 0, 0], ["Pd", "3c", 0, 0.5, 0.5]]}}, "values": {"formation_energy_eV_per_atom": -0.828, "energy_above_hull_meV_per_atom": 0, "cohesive_energy_eV_per_atom": 4.85, "band_gap_eV": 0.0, "states_at_fermi_level_per_eV_per_atom": 0.25, "unenhanced_sommerfeld_coefficient_mJ_per_K2_per_mol_of_atoms": 0.59, "density_g_per_cm3": 13.26, "volume_Å3_per_atom": 17.73, "magnetic_order": "antiferromagnetic", "kind_of_order_is_decided_in_this_method": true, "net_moment_μB_per_formula_unit": 0.0, "formation_energy_with_spin_orbit_eV_per_atom": -0.831, "band_gap_with_spin_orbit_eV": 0.0, "states_at_fermi_level_with_spin_orbit_per_eV_per_atom": 0.27, "dimensions_of_bonding": 3, "is_polar": false, "nearest_neighbours_Å": {"Cm–Pd": 2.93}, "neighbours": {"Cm": "12 Pd at 2.93 Å [cuboctahedron]", "Pd": "4 Cm at 2.93 Å and 8 Pd at 2.93 Å [cuboctahedron]"}, "lowest_mixture_of_other_formulas": [{"formula": "CmPd4", "space_group": "C2/m", "share_of_atoms": 0.592, "formation_energy_eV_per_atom": -0.635, "structure_is_by_analogy": true}, {"formula": "Cm10Pd21", "space_group": "C2/m", "share_of_atoms": 0.408, "formation_energy_eV_per_atom": -0.834, "structure_is_by_analogy": true}], "energy_above_that_mixture_meV_per_atom": -112}, "measured": ["Measured at an unlisted temperature: a = 4.147 Å (Erdmann and Keller, Journal of Solid State Chemistry 7, 40, 1973; COD 1524326). The relaxed volume is 0.6% smaller."], "notes_on_the_results": {"notes": ["The formation energy is relative to antiferromagnetic distorted double hcp Cm and fcc Pd (ferromagnetic in r²SCAN, unlike the real metal; the moments lower it by about 10 meV per atom).", "Another structure of this formula, one built by analogy in space group P6_3/mmc, lies 28 meV per atom above the crystal.", "The relaxed crystal is itself among the listed phases, and the Materials Project or the COD lists a sample in its space group.", "Its electrons could fill whole bands, but these overlap the next by at least 1.68 eV."]}, "run_times": {"relaxation_and_ground_state": ["r²SCAN single point, 6 runs (spin-polarised): from 5 s (4 atoms, 128 k-points) to 43 s (8 atoms, 432 k-points, light settings) on 4 vCPUs (AMD EPYC), summing to 2.1 min.", "r²SCAN single point (8 atoms, 1,728 k-points, spin-polarised): 58 s on 16 vCPUs (AMD EPYC).", "r²SCAN relaxation (4 atoms, 9×9×9 k-mesh, spin-polarised, 4 steps): 38 s on 4 vCPUs (Intel Xeon 6975P-C).", "r²SCAN relaxation (4 atoms, 3,456 k-points, spin-polarised, 4 steps): 39 s on 16 vCPUs (Intel Xeon 6975P-C).", "r²SCAN single point with band energies (8 atoms, 1,728 k-points, bands at 163 k-points, spin-polarised): 72 s on 16 vCPUs (AMD EPYC).", "r²SCAN single point with density of states (8 atoms, 175 k-points, 1,400-point k-mesh for the density of states, spin-polarised): 22 s on 16 vCPUs (AMD EPYC).", "r²SCAN+SOC single point with density of states (8 atoms, 175 k-points, 1,400-point k-mesh for the density of states): 2.2 min on 16 vCPUs (AMD EPYC).", "Together these used 97 vCPU-minutes."]}}